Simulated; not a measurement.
{"material": "amorphous SiO₂/largely crystalline HfO₂ with an oxide layer of 75% Li and 25% Na", "family": "dipole layers between amorphous silica and largely crystalline hafnia", "design": {"dopant": "Li", "codopant": "Na", "share": 25}, "added_cations_1e14_per_cm2": {"Li": 5.44, "Na": 1.81}, "method": "Learned potentials made this structure. NEP89 quenched the two films, and PET-MAD relaxed them, and then, with every mass set to 25 u, melted the middle of the stack at 5000 K, held it at 3200 K for 4.5 ps, cooled it to 1400 K in 9 ps and then to 100 K, and relaxed it. r²SCAN at 500 eV (PAW, Γ point, dipole correction) then relaxed it for up to 12 steps, towards 0.12 eV/Å. Atoms tagged 0 stayed where the potentials put them, and those tagged 2 moved as one body. The undoped stacks' and crystalline oxides' values were calculated beforehand in the DFT code, with the same PAW files. A threshold shift is the vacuum step of a blank, which is the same stack with a layer of HfO₂, less this stack's.", "check_against_measurements": "This method missed its check: for six elements, differences between mean shifts were 0.32 V off, where 0.25 was allowed and predicting no change gives 0.44. That supports a large change's direction, and not its size. The other quantities are unchecked. No measured shift was compared for Li. No measured shift was compared for Na.", "limits": "There is no silicon channel, gate metal or fixed charge, and the layer was put at the interface by hand. The potentials have no explicit long-range electrostatics. PET-MAD's energies favour large dipoles more than r²SCAN's do, so it probably exaggerates differences between layers. The slab's free faces can set its gap. The melt's height is fixed by an assumed volume for each oxide, which the added thickness mostly repeats.", "note": "This is one small glass. Its step scatters from glass to glass by 0.6 to 1.2 V, depending on the layer, so only the mean of many is a prediction. A state's shares are as the DFT code divides it among the atoms, and another division would give other shares.", "zero_of_the_shifts": "The blank only adds HfO₂ to HfO₂, which should shift nothing, yet its vacuum step lies 0.26 ± 0.05 V from that of the stack with no layer, for an unknown cause. So the zero of these shifts is unsure by about that much, and those from the blank were mostly more negative than the measured ones.", "threshold_shift_of_all_cells_V": {"mean": -1.028, "standard_error": 0.078, "cells": 127, "mean_from_the_stack_with_no_layer": -0.762}, "r2SCAN": {"vacuum_step_hafnia_less_silica_eV": -1.792, "slab_gap_eV": 3.357, "highest_filled_state_shares": {"O": 0.92, "Si": 0.04, "Hf": 0.0, "Li": 0.02, "Na": 0.02}, "lowest_empty_state_shares": {"O": 0.39, "Si": 0.0, "Hf": 0.6, "Li": 0.0, "Na": 0.0}, "threshold_shift_V": 0.823, "largest_force_left_eV_per_angstrom": 0.106, "dopants": {"Li": {"effective_coordination_number": 2.89, "oxygen_bond_angstrom": 1.896, "share_of_its_oxygens_on_Si": 0.76, "share_of_its_oxygens_on_Hf": 0.59}, "Na": {"effective_coordination_number": 4.05, "oxygen_bond_angstrom": 2.215, "share_of_its_oxygens_on_Si": 0.78, "share_of_its_oxygens_on_Hf": 0.56}}, "Si_O_Si_bridges": 38, "oxygens_on_one_Si": 20, "O_O_bonds": 0}, "structure_from_the_learned_potentials": {"cell_angstrom": [10.5, 10.5, 28.0], "elements": "O O O Si O O Si O O Si Si Si O O Si Si O Si O Si O Si Si Si O O Si O Si O O O Si Si O O Si O O Si O O Si O O O O O O O O O O Si O Si Si O O Si O O O O O O O O Si O O O O Hf Hf O O O O O O O O Hf Hf O O Hf O O O Hf O O O O Hf Hf O O O O Hf O Hf O O O Hf O Hf Hf O O O O O Hf Hf Hf O O O Hf Hf O O Hf O Hf O O O Hf O Hf O O O O Hf O Hf O Li O Li O Li Li O Li Na Li Na O", "tags": "011011110011110001000010000011011101011110111101000011001110011110001010212112212221211212111111112222111222212212111221122122111222221121122211111111111111", "positions_angstrom": [[9.99, 1.163, 5.656], [6.939, 0.927, 11.518], [0.984, 9.252, 12.464], [6.334, 0.602, 7.446], [10.391, 8.457, 9.564], [8.615, 3.662, 14.232], [9.846, 4.75, 13.95], [5.05, 9.993, 10.502], [8.33, 4.993, 8.148], [7.31, 4.896, 9.412], [0.057, 1.824, 9.618], [4.464, 8.522, 10.224], [7.384, 8.887, 10.849], [0.154, 3.147, 10.632], [10.016, 8.405, 8.036], [2.273, 7.023, 7.266], [2.165, 5.665, 6.368], [7.248, 3.543, 15.079], [5.89, 4.426, 8.732], [10.462, 2.546, 6.445], [2.137, 4.033, 8.437], [7.879, 7.685, 6.222], [3.538, 4.324, 11.992], [8.198, 4.75, 6.531], [9.816, 9.944, 7.535], [5.176, 10.099, 6.894], [4.969, 8.501, 7.116], [7.59, 0.715, 6.427], [7.602, 9.636, 15.396], [7.208, 6.367, 10.038], [8.616, 7.689, 7.66], [3.449, 8.829, 13.569], [9.872, 4.536, 10.838], [6.851, 7.405, 11.192], [2.608, 6.528, 8.791], [8.277, 4.082, 10.472], [9.007, 10.452, 6.21], [3.482, 5.225, 13.359], [2.714, 5.086, 10.845], [6.645, 10.338, 10.414], [2.931, 8.594, 10.811], [3.49, 7.952, 6.671], [10.26, 6.17, 16.479], [7.179, 6.853, 12.672], [9.341, 0.984, 10.116], [3.04, 0.358, 12.109], [8.546, 9.016, 5.459], [9.746, 5.118, 12.346], [6.987, 0.029, 8.81], [0.841, 7.789, 7.315], [8.214, 6.169, 5.688], [1.482, 3.083, 6.084], [5.162, 4.408, 11.811], [2.585, 9.312, 12.3], [6.249, 7.796, 6.378], [5.566, 3.624, 7.333], [1.878, 5.256, 9.506], [5.711, 7.319, 17.943], [1.522, 1.164, 10.145], [2.477, 4.132, 6.852], [10.492, 2.224, 8.028], [0.765, 4.276, 14.348], [5.191, 7.442, 11.237], [2.852, 2.857, 12.058], [3.333, 8.087, 16.663], [5.664, 2.043, 7.646], [4.088, 3.887, 6.705], [4.992, 8.235, 8.704], [1.99, 1.524, 11.707], [6.736, 4.058, 6.284], [0.286, 5.5, 9.88], [9.41, 3.754, 6.101], [3.606, 0.282, 20.528], [8.918, 0.336, 18.459], [2.194, 5.538, 21.012], [6.32, 4.815, 14.742], [2.316, 1.888, 18.903], [8.815, 2.04, 22.492], [8.816, 9.036, 22.493], [2.434, 0.192, 16.818], [1.079, 0.289, 20.727], [6.33, 3.79, 20.728], [0.757, 9.04, 22.539], [4.503, 8.866, 15.222], [10.11, 0.288, 22.119], [1.291, 6.63, 16.461], [2.44, 5.552, 18.965], [2.195, 9.038, 21.013], [8.734, 9.716, 14.224], [8.816, 5.54, 22.494], [0.756, 1.418, 12.753], [8.664, 3.799, 18.349], [7.461, 1.919, 18.762], [2.147, 3.307, 16.748], [7.701, 5.535, 18.84], [6.179, 9.929, 14.654], [3.634, 0.313, 18.376], [1.062, 1.69, 17.101], [8.858, 7.283, 20.535], [3.565, 9.036, 22.486], [8.858, 0.284, 20.536], [0.756, 2.039, 22.54], [3.3, 3.811, 18.265], [2.617, 8.962, 18.857], [1.306, 8.661, 17.017], [6.331, 0.291, 20.727], [3.605, 3.786, 20.529], [1.077, 3.788, 20.724], [4.858, 7.288, 22.114], [7.906, 0.263, 16.594], [7.446, 9.04, 21.02], [2.193, 2.04, 21.012], [7.724, 9.208, 18.914], [6.004, 2.039, 22.541], [5.154, 10.374, 17.103], [7.442, 3.5, 16.719], [9.503, 6.071, 14.959], [4.858, 0.288, 22.113], [10.11, 3.788, 22.118], [5.438, 5.828, 13.289], [5.163, 7.123, 14.82], [1.08, 7.288, 20.726], [6.331, 7.29, 20.729], [3.808, 7.005, 18.326], [4.858, 3.788, 22.113], [6.005, 5.538, 22.541], [9.674, 7.439, 17.341], [0.114, 10.386, 14.023], [0.108, 10.14, 17.829], [7.445, 2.04, 21.019], [3.563, 2.037, 22.483], [3.565, 5.54, 22.484], [0.758, 5.538, 22.539], [10.11, 7.288, 22.118], [4.713, 2.258, 18.028], [7.7, 7.452, 18.054], [3.607, 7.284, 20.528], [4.267, 5.239, 17.291], [9.948, 2.164, 18.25], [8.855, 3.787, 20.536], [7.445, 5.539, 21.021], [6.005, 9.041, 22.54], [6.266, 1.591, 16.993], [9.94, 4.783, 17.241], [8.165, 2.106, 10.941], [0.265, 1.377, 15.335], [5.619, 5.942, 16.272], [6.404, 2.152, 14.972], [8.19, 7.304, 14.304], [1.138, 2.597, 14.159], [0.966, 9.127, 15.197], [6.331, 0.926, 13.302], [9.491, 9.534, 11.138], [1.361, 9.405, 9.889], [2.534, 5.164, 15.347], [7.534, 8.163, 16.062]]}, "structure_after_r2SCAN": {"cell_angstrom": [10.5, 10.5, 28.0], "elements": "O O O Si O O Si O O Si Si Si O O Si Si O Si O Si O Si Si Si O O Si O Si O O O Si Si O O Si O O Si O O Si O O O O O O O O O O Si O Si Si O O Si O O O O O O O O Si O O O O Hf Hf O O O O O O O O Hf Hf O O Hf O O O Hf O O O O Hf Hf O O O O Hf O Hf O O O Hf O Hf Hf O O O O O Hf Hf Hf O O O Hf Hf O O Hf O Hf O O O Hf O Hf O O O O Hf O Hf O Li O Li O Li Li O Li Na Li Na O", "tags": "011011110011110001000010000011011101011110111101000011001110011110001010212112212221211212111111112222111222212212111221122122111222221121122211111111111111", "positions_angstrom": [[9.99, 1.163, 5.656], [6.957, 0.931, 11.5], [1.028, 9.134, 12.35], [6.334, 0.602, 7.446], [10.39, 8.426, 9.561], [8.674, 3.384, 14.034], [9.893, 4.511, 13.838], [5.087, 9.956, 10.533], [8.33, 4.993, 8.148], [7.31, 4.896, 9.412], [0.06, 1.773, 9.597], [4.517, 8.487, 10.226], [7.418, 8.885, 10.845], [0.15, 3.096, 10.606], [10.016, 8.405, 8.036], [2.273, 7.023, 7.266], [2.165, 5.665, 6.368], [7.303, 3.291, 14.884], [5.89, 4.426, 8.732], [10.462, 2.546, 6.445], [2.137, 4.033, 8.437], [7.879, 7.685, 6.222], [3.579, 4.232, 11.895], [8.198, 4.75, 6.531], [9.816, 9.944, 7.535], [5.176, 10.099, 6.894], [4.969, 8.501, 7.116], [7.59, 0.715, 6.427], [7.65, 9.361, 15.192], [7.238, 6.383, 9.991], [8.616, 7.689, 7.66], [3.474, 8.702, 13.496], [9.879, 4.492, 10.781], [6.909, 7.396, 11.171], [2.608, 6.528, 8.791], [8.272, 4.068, 10.459], [9.007, 10.452, 6.21], [3.59, 5.081, 13.289], [2.683, 5.053, 10.846], [6.671, 10.331, 10.408], [2.976, 8.522, 10.752], [3.49, 7.952, 6.671], [10.336, 5.827, 16.378], [7.273, 6.77, 12.606], [9.336, 0.944, 10.092], [3.069, 0.265, 12.074], [8.546, 9.016, 5.459], [9.781, 5.049, 12.298], [6.987, 0.029, 8.81], [0.841, 7.789, 7.315], [8.214, 6.169, 5.688], [1.482, 3.083, 6.084], [5.195, 4.325, 11.637], [2.629, 9.213, 12.234], [6.249, 7.796, 6.378], [5.566, 3.624, 7.333], [1.875, 5.254, 9.494], [5.745, 6.988, 17.732], [1.523, 1.092, 10.096], [2.477, 4.132, 6.852], [10.492, 2.224, 8.028], [0.82, 4.045, 14.216], [5.248, 7.408, 11.237], [2.903, 2.76, 11.943], [3.363, 7.783, 16.489], [5.664, 2.043, 7.646], [4.088, 3.887, 6.705], [4.992, 8.235, 8.704], [2.024, 1.429, 11.649], [6.736, 4.058, 6.284], [0.277, 5.473, 9.837], [9.41, 3.754, 6.101], [3.669, -0.074, 20.327], [8.954, 0.007, 18.263], [2.257, 5.183, 20.812], [6.428, 4.604, 14.572], [2.39, 1.541, 18.722], [8.877, 1.684, 22.291], [8.879, 8.68, 22.293], [2.489, -0.135, 16.636], [1.142, -0.066, 20.526], [6.393, 3.435, 20.527], [0.82, 8.684, 22.338], [4.561, 8.652, 15.122], [10.173, -0.067, 21.919], [1.359, 6.309, 16.327], [2.502, 5.192, 18.766], [2.258, 8.683, 20.812], [8.779, 9.447, 14.02], [8.878, 5.185, 22.294], [0.798, 1.285, 12.697], [8.721, 3.465, 18.167], [7.492, 1.589, 18.556], [2.218, 2.95, 16.55], [7.75, 5.194, 18.641], [6.232, 9.692, 14.477], [3.697, -0.028, 18.18], [1.109, 1.361, 16.98], [8.921, 6.928, 20.334], [3.628, 8.681, 22.285], [8.921, -0.072, 20.336], [0.819, 1.684, 22.34], [3.373, 3.47, 18.052], [2.663, 8.629, 18.677], [1.34, 8.344, 16.841], [6.394, -0.064, 20.526], [3.668, 3.43, 20.329], [1.14, 3.433, 20.524], [4.921, 6.933, 21.914], [7.957, -0.018, 16.391], [7.509, 8.684, 20.819], [2.256, 1.684, 20.811], [7.768, 8.864, 18.715], [6.067, 1.683, 22.34], [5.213, 10.049, 16.898], [7.538, 3.184, 16.514], [9.52, 5.762, 14.903], [4.92, -0.068, 21.912], [10.173, 3.432, 21.918], [5.544, 5.679, 13.153], [5.221, 6.922, 14.689], [1.142, 6.932, 20.526], [6.394, 6.935, 20.528], [3.842, 6.665, 18.114], [4.921, 3.433, 21.913], [6.068, 5.183, 22.341], [9.733, 7.087, 17.236], [0.136, 10.175, 13.901], [0.15, 9.812, 17.673], [7.508, 1.684, 20.818], [3.626, 1.681, 22.282], [3.628, 5.184, 22.283], [0.821, 5.182, 22.338], [10.173, 6.932, 21.918], [4.771, 1.911, 17.829], [7.741, 7.124, 17.85], [3.67, 6.929, 20.327], [4.335, 4.896, 17.084], [9.994, 1.819, 18.125], [8.918, 3.432, 20.336], [7.508, 5.184, 20.82], [6.067, 8.685, 22.34], [6.326, 1.301, 16.772], [10.058, 4.428, 17.13], [8.222, 2.092, 10.985], [0.253, 1.122, 15.247], [5.664, 5.678, 16.08], [6.4, 1.934, 14.776], [8.402, 7.109, 14.134], [1.176, 2.361, 14.152], [0.922, 8.85, 15.056], [6.222, 0.754, 13.195], [9.506, 9.512, 11.113], [1.396, 9.34, 9.846], [2.608, 4.872, 15.204], [7.633, 7.895, 15.878]]}, "run_times": ["melt and quench of 2 cells with the learned potential PET-MAD, 64 runs (156 atoms): 2,222 to 4,991 s each on 4 vCPUs (AMD EPYC, Intel Xeon).", "r²SCAN relaxation, 127 runs (156 atoms): 95 to 758 s each on 16 vCPUs (AMD EPYC, Intel Xeon).", "HSE06 single point, 4 runs (156 atoms): 324 to 595 s each on 16 vCPUs (AMD EPYC, Intel Xeon)."]}